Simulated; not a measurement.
{"formula": "CaRhIr2B2", "space_group": "Cmmm", "property": "optical response and colour of a metal", "method": {"name": "r²SCAN", "program": "dft", "known_error": "In our tests on 21 metals, its reflectance near 633 nm missed the measured one by 4 percentage points in the median, but by 19 to 28 in copper, TiN and AuAl₂, and in an earlier test by 38 in VN."}, "notes": ["The spectrum is that of independent particles, without local fields or spin–orbit coupling. The free electrons' damping isn't calculated, but taken as 0.1 eV. The transitions between bands are smeared by 0.1 eV, and their lifetimes, which would smooth peaks and dips, are left out.", "A reflectance is a flat surface's at normal incidence, and the colour is that of its mirror reflection in daylight. They and ε are means over polarisations. The film is free-standing and has that mean ε, and the sunlight is AM1.5G. The sphere is far smaller than the wavelength, and a value for a range is a mean over photon energy. The dip is the lowest clear local minimum from 390 to 750 nm, and its place is only rough.", "The lowest plasmon is taken as the first energy at which ε₁ rises through zero with an ε₂ under 2, or under 5 if that zero is sharp. The strongest peak of energy loss can lie far higher. Over 8 eV ε₁ often grazes zero, so the plasmon can be many eV wide, and another zero could have counted. Its energy hasn't been tested against measurement."], "structure": {"cell": {"a": 5.606, "b": 9.66, "c": 2.92}, "sites": [["Ca", "2a", 0, 0, 0], ["Rh", "2c", 0.5, 0, 0.5], ["Ir", "4f", 0.25, 0.25, 0.5], ["B", "4i", 0, 0.3325, 0]], "relaxed_in": "r²SCAN", "starting_structure": "a guess, made by putting other elements into another crystal's structure, and relaxing or resizing it with learned potentials"}, "values": {"unscreened_plasma_energy_of_free_electrons_eV": 4.1, "least_unscreened_plasma_energy_over_polarisations_eV": 3.91, "polarisation_of_plasmon_and_onset": "along c", "lowest_plasmon_eV": 18.11, "interband_onset_eV": null, "reflectance_percent": {"450 nm": 42, "550 nm": 47, "633 nm": 43, "650 nm": 43}, "permittivity_at_633_nm": {"ε1": 8.3, "ε2": 14}, "dip_in_reflectance": {"wavelength_nm": 720, "reflectance_percent": 42}, "interband_ε2": {"0.5 eV": 31, "0.75 eV": 22, "1 eV": 24, "1.25 eV": 17, "1.5 eV": 13, "2 eV": 14, "3 eV": 13, "5 eV": 8.5}, "colour_CIELAB": {"L*": 74, "a*": -4, "b*": 4, "C*": 5}, "sunlight_absorbed_by_an_opaque_piece_percent": 51, "daylight_through_a_10_nm_film_percent": 27, "width_of_hyperbolic_range_eV": 0.0, "absorption_of_a_small_sphere_in_water_um2_per_um3": {"400 to 700 nm": 14, "700 to 1350 nm": 7.6}, "mean_interband_ε2_from_800_to_2500_nm": 21}, "ground_state": {"method": "r²SCAN", "program": "dft", "energy_above_hull_meV_per_atom": 14, "magnetic_order": "none"}, "notes_on_the_results": {"notes": ["The free electrons' plasma energy is 4.10 eV (4.0 along a, 3.9 along b and 4.4 along c). The plasmon is given for light polarised along c, where the crystal conducts best. That polarisation's ε₁ first rises through zero at 1.19 eV, but with an ε₂ of 11 that is too damped to count as a plasmon. The lowest zero that is sharp, or has little loss, is the plasmon at 18.11 eV.", "Up to 8 eV, the mean ε₂ of the transitions between bands has a local peak of 18 at 2.3 eV. For light polarised along c, the ε₂ of the transitions between bands is already over 1 at 0.3 eV, the lowest energy that is looked at, so no onset is given. A clear window, in which it stays under 1 just above the plasmon, is looked for only where the plasmon lies under 5 eV.", "At 633 nm, depending on the polarisation, it reflects 43% along a, 47% along b and 41% along c, a contrast of 6 points.", "The absorption of a small sphere of it in water has no strong, clear peak between 0.5 and 5 eV, but rises to 49 μm² per μm³ by 5 eV. The sphere's plasmon needs ε₁ near −3.5 and a small ε₂.", "From 7.32 eV to 8 eV, the highest that is looked at, ε₁ is negative for one polarisation and positive for another, and that is the widest of several such stretches. But to count as hyperbolic it has to be larger in size than ε₂ in both, and no such range is 0.05 eV wide. Within that stretch it comes nearest at 7.99 eV, where ε is 0.17 + 4.0i along a, 1.0 + 4.6i along b and −1.4 + 7.4i along c."]}, "run_times": {"this_property": ["r²SCAN single point with independent-particle optics (6 atoms, 792 k-points, 46 empty bands, k·p interpolation between the k-points): 22 min on 4 vCPUs (AMD EPYC)."]}}